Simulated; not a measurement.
{"formula": "RbScCr2O8", "space_group": "C2/m", "property": "refractive index and optical absorption", "method": {"name": "r²SCAN by independent particles, moved to HSE06's gap, without excitons, local fields, phonons or spin–orbit coupling", "program": "dft", "known_error": "In our tests on 54 crystals with direct gaps over 1.2 eV, it missed the refractive index measured below the gap by 3% on average, while Abbe numbers were about a quarter too high, and absorption near the edge was often only half the measured."}, "notes": ["The chromate ion also absorbs light below this gap, by an excitation within the ion, so the gap is no edge of absorption. The onsets and the Abbe number are then too high, and the index too low.", "The onsets share the error of HSE06's gap. We have no test on chromates, and in our tests on 35 oxides of other early transition metals with wide gaps, HSE06 lay 1.0 eV above the measured edge of absorption on average.", "The remaining notes are on the crystal's structure and ground state.", "In a chromate or an alkali metal's vanadate, the gap in r²SCAN can be too wide, as four were by 15 to 23% in our tests."], "values": {"refractive_index_at_long_wavelengths": 1.94, "electronic_permittivity": 3.75, "refractive_index_at_589_nm": 2.02, "refractive_index_at_589_nm_by_polarisation": {"nearly perpendicular to the bc plane": 2.0, "at 7° from c": 2.03, "along b": 2.03}, "birefringence_at_long_wavelengths": 0.034, "birefringence_at_589_nm": 0.033, "abbe_number": 16, "onset_of_direct_absorption_at_1_per_μm_eV": 3.93, "onset_above_band_gap_eV": 0.13, "onset_of_direct_absorption_at_10_per_μm_eV": 4.17, "direct_absorption_at_589_nm_per_μm": 0, "efficiency_of_an_ideal_solar_cell_0.5_μm_thick_by_direct_absorption_percent": 0.1}, "structure": {"cell": {"a": 9.052, "b": 5.607, "c": 8.099, "beta": 94.37}, "sites": [["Rb", "2a", 0, 0, 0], ["Sc", "2c", 0, 0, 0.5], ["Cr", "4i", 0.3697, 0, 0.7087], ["O", "4i", 0.225, 0, 0.5742], ["O", "4i", 0.3201, 0, 0.8938], ["O", "8j", 0.0299, 0.2576, 0.3187]], "relaxed_in": "r²SCAN", "starting_structure": "a calculated one from the Materials Cloud three-dimensional crystals database, as copied in the data set Massive Atomic Diversity"}, "ground_state": {"method": "r²SCAN", "program": "dft", "energy_above_hull_meV_per_atom": 0, "magnetic_order": "none"}, "notes_on_the_results": {"notes": ["Every transition is moved up by 1.08 eV, which makes the least direct gap 3.83 eV, as in HSE06. The band gap in HSE06 is 3.80 eV, and without phonons nothing is absorbed between the two.", "The transition across r²SCAN's least direct gap, at Γ, is forbidden or nearly so: its Kane energy 2|p|²/m is under 0.01 eV. The first transition at that point whose mean Kane energy is 1 eV or more lies 1.75 eV higher.", "Some polarisation reaches 1 per μm at 3.91 eV, and at 4.10 eV all of them do, a spread of 0.19 eV. The first polarisation lies along b and the last along c, 90° apart.", "Up to 11 eV, the mean ε₂, smoothed, has peaks of 5.7 at 4.8 eV, 4.3 at 6.2 eV and 4.2 at 7.6 eV."]}, "run_times": {"this_property": ["HSE06 single point with band energies (12 atoms, 48 k-points, bands at 5 k-points): 12 s on 16 vCPUs (AMD EPYC).", "r²SCAN single point with independent-particle optics, 2 runs (12 atoms, 84 k-points): 8 s (1 k-point for the optics, 36 empty bands) and 76 s (57 empty bands) on 4 vCPUs (AMD EPYC).", "Together these used 8.8 vCPU-minutes."]}}